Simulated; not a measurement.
{"formula": "MnGa2I8", "space_group": "C2/m", "property": "magnetic ordering temperature, exchange couplings and magnons", "method": {"name": "r²SCAN+U+rVV10 (U = 1.7 eV on Mn) fit to collinear orders' energies, with a classical Monte Carlo", "program": "The DFT code and UppASD 6.0.2", "known_error": "On oxides and fluorides with a U it was mostly too low, and came within a quarter of the measured ordering temperature for 7 of 9 in our first test but only 1 of 11 in a second, where it gave 0.1 to 2 times the measured one, and it was far too high for a ferromagnetic iodide."}, "notes": ["The couplings are from the energies of collinear orders, with the relaxed crystal held. 10 runs were made, in cells of up to 22 atoms. The k-meshes have 12 to 16 points.", "The magnons are from linear spin-wave theory without anisotropy.", "The Curie–Weiss temperature is much rougher than an ordering temperature, and can have the wrong sign where couplings compete.", "A coupling's neighbours are the number of such pairs that an atom of its first site has, on average.", "With the same couplings, quantum spins S would have mean-field and Curie–Weiss temperatures (S + 1)/S times as large as these classical ones.", "With a U the couplings and magnons may still be too strong. Classical spins order too low, which can hide that in the temperature.", "The values leave out spin–orbit coupling.", "The remaining notes are on the crystal's structure and ground state.", "In our tests on five chlorides and bromides, the gap in r²SCAN with a U was up to 1.5 eV too narrow.", "With spin–orbit coupling a gap in r²SCAN+U+rVV10 is usually too narrow, so it needn't be nearer the real one than the gap without.", "r²SCAN+U+rVV10 can choose the wrong magnetic order, or give one to a crystal that really has none."], "caution": "The crystal's structure or ground state is in some doubt; see the notes after the results.", "structure": {"cell": {"a": 14.49, "b": 8.666, "c": 6.838, "beta": 91.9}, "sites": [["Mn", "2a", 0, 0, 0], ["Ga", "4i", 0.1745, 0, 0.6169], ["I", "4i", 0.1751, 0, 0.2418], ["I", "4i", 0.3402, 0, 0.7383], ["I", "8j", 0.083, 0.2311, 0.7559]], "relaxed_in": "r²SCAN+U+rVV10 (U = 1.7 eV on Mn)", "starting_structure": "a calculated one from the Alexandria database"}, "values": {"neel_temperature_K": 1.2, "mean_field_temperature_K": 1.8, "curie_weiss_temperature_K": -2.2, "model_keeps_the_order": true, "magnon_bandwidth_meV": 0.21, "fastest_magnon_speed_km_per_s": 0.17, "slowest_magnon_speed_km_per_s": 0.06, "mean_spins_with_what_they_induce_μB": {"Mn": 5.0}, "chief_couplings": [{"pair": "Mn–Mn", "distance_Å": 6.84, "neighbours": 2, "spins": "opposed", "J_meV": -0.1}, {"pair": "Mn–Mn", "distance_Å": 8.44, "neighbours": 4, "spins": "opposed", "J_meV": -0.08}, {"pair": "Mn–Mn", "distance_Å": 8.67, "neighbours": 2, "spins": "parallel", "J_meV": -0.03}]}, "ground_state": {"method": "r²SCAN+U+rVV10", "program": "dft", "energy_above_hull_meV_per_atom": 6, "magnetic_order": "antiferromagnetic"}, "notes_on_the_results": {"notes": ["They are fitted to E = −Σ J e·e over pairs of unit vectors, so a positive J favours parallel spins. There are 3 couplings, out to 8.7 Å, which take in those of longer bonds. The fit misses the energies by 0.02 meV per spin, where those energies span 0.53 meV per spin.", "All of one atom's couplings add up to: Mn +0.46 meV. In such a sum each counts as positive where it favours this order. In the model, parallel spins lie 0.51 meV per spin above this order, with the structure held.", "In the model this order is stable against every small turn, so no spiral, canting or other order lies lower.", "The remaining notes are on the crystal's structure and ground state.", "The crystal's relaxation moved far from the starting structure.", "The ground state's band edges weren't searched for again with spin–orbit coupling, so its gap with that may be too wide."]}, "run_times": {"this_property": ["r²SCAN+U+rVV10 single point, 10 runs (22 atoms, spin-polarised): from 9 s (16 k-points) to 23 s (12 k-points) on 16 vCPUs, summing to 3.0 min.", "UppASD, classical Heisenberg Monte Carlo temperature scan with the model's ground state and spin waves (2 spins and 8 couplings per cell, supercells of some thousands of spins): 21 s on 16 vCPUs (AMD EPYC).", "Together these used 53 vCPU-minutes."]}}